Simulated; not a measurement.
{"series": "Ions by the loss of X from Fe(O)X, in the gas", "what_changes": "the ligand X", "about": "These values are gathered from the members' own records, and the series may have further members that aren't given here. A pair of members is compared in the methods that have both. The methods disagree on it if two put it in opposite orders, each by more than any stated margin, and it's otherwise too close to tell if one is within that margin. Signs are counted likewise. A percentage is null where the mean size is within the margin. Agreement between methods doesn't show that they're right.", "quantities": [{"quantity": "the threshold at 0 K of dissociative attachment, with the electron on what is lost, in eV", "methods_and_checks": ["A threshold is the least energy that an electron has to bring for the parts at rest, with no barrier or resonance calculated, and a negative one means that the step gives out energy. Single points in PySCF, in a triple-zeta basis with diffuse functions (quadruple zeta for CCSD(T)), on ωB97X-D3(BJ) structures, with a shared spin–orbit shift and, unless the value is vertical, zero-point energy. A member may never have been made. Each ion has the lowest form that any start reached. Other isomers weren't searched for, and may lie lower. Thresholds of attachment aren't checked against measurements."], "members": [{"member": "e⁻ + FeOF → FeO + F⁻ (X = F)", "note": "The quartet of FeOF lies too close to its sextet to be sure of its spin.", "ωB97M-V": 1.58, "PBE0-D3(BJ)": 1.68, "r²SCAN-D4": 1.73, "B2GP-PLYP-D3(BJ)": 2.29, "CCSD(T)": 1.92}, {"member": "e⁻ + FeOCl → FeO + Cl⁻ (X = Cl)", "note": "The double hybrid lies 0.67 eV outside the other functionals' range for this value. Either side may be wrong, as where one determinant describes a species badly. The quartet of FeOCl lies too close to its sextet to be sure of its spin.", "ωB97M-V": 0.36, "PBE0-D3(BJ)": 0.47, "r²SCAN-D4": 0.46, "B2GP-PLYP-D3(BJ)": 1.15, "CCSD(T)": 0.67}, {"member": "e⁻ + FeOBr → FeO + Br⁻ (X = Br)", "note": "The double hybrid lies 0.70 eV outside the other functionals' range for this value. Either side may be wrong, as where one determinant describes a species badly.", "ωB97M-V": 0.07, "PBE0-D3(BJ)": 0.17, "r²SCAN-D4": 0.15, "B2GP-PLYP-D3(BJ)": 0.88, "CCSD(T)": 0.34}, {"member": "e⁻ + FeO(OH) → FeO + OH⁻ (X = OH, hydroxo)", "note": "The quartet of FeO(OH) lies too close to its sextet to be sure of its spin.", "ωB97M-V": 2.07, "PBE0-D3(BJ)": 2.18, "r²SCAN-D4": 2.18, "B2GP-PLYP-D3(BJ)": 2.68, "CCSD(T)": 2.34}], "agreement": {"margin": 0.05, "all methods": {"on_each_member's_sign": {"agree": 4, "disagree": 0}, "on_each_pair's_order": {"agree": 6, "disagree": 0}}, "PBE0-D3(BJ) against ωB97M-V": {"on_each_member's_sign": {"agree": 4, "disagree": 0}, "on_each_pair's_order": {"agree": 6, "disagree": 0}, "mean_difference": 0.105, "mean_absolute_difference_as_percent_of_the_mean_size": 10.3, "mean_absolute_difference_in_changes_between_members_as_percent_of_their_mean_size": 0.6}, "r²SCAN-D4 against ωB97M-V": {"on_each_member's_sign": {"agree": 4, "disagree": 0}, "on_each_pair's_order": {"agree": 6, "disagree": 0}, "mean_difference": 0.11, "mean_absolute_difference_as_percent_of_the_mean_size": 10.8, "mean_absolute_difference_in_changes_between_members_as_percent_of_their_mean_size": 3.0}, "B2GP-PLYP-D3(BJ) against ωB97M-V": {"on_each_member's_sign": {"agree": 4, "disagree": 0}, "on_each_pair's_order": {"agree": 6, "disagree": 0}, "mean_difference": 0.73, "mean_absolute_difference_as_percent_of_the_mean_size": 71.6, "mean_absolute_difference_in_changes_between_members_as_percent_of_their_mean_size": 9.4}, "CCSD(T) against ωB97M-V": {"on_each_member's_sign": {"agree": 4, "disagree": 0}, "on_each_pair's_order": {"agree": 6, "disagree": 0}, "mean_difference": 0.297, "mean_absolute_difference_as_percent_of_the_mean_size": 29.2, "mean_absolute_difference_in_changes_between_members_as_percent_of_their_mean_size": 3.5}}}, {"quantity": "the threshold at 0 K of dissociative ionisation, in eV", "methods_and_checks": ["A threshold is the least energy that an electron has to bring for the parts at rest, with no barrier or resonance calculated, and a negative one means that the step gives out energy. Single points in PySCF, in a triple-zeta basis with diffuse functions (quadruple zeta for CCSD(T)), on ωB97X-D3(BJ) structures, with a shared spin–orbit shift and, unless the value is vertical, zero-point energy. A member may never have been made. Each ion has the lowest form that any start reached. Other isomers weren't searched for, and may lie lower. The check that follows covers only the members that are marked as within it. On 16 measured thresholds of dissociative ionisation (of halomethanes, three hydrides and three carbonyls), ωB97M-V is off by a mean of 0.25 eV (2.1%), which passes the limit of 3% that was set beforehand, as do its trends."], "members": [{"member": "e⁻ + FeOF → FeO⁺ + F + 2 e⁻ (X = F)", "note": "The quartet of FeOF lies too close to its sextet to be sure of its spin.", "ωB97M-V": 13.58, "PBE0-D3(BJ)": 13.52, "r²SCAN-D4": 13.71, "B2GP-PLYP-D3(BJ)": 13.54, "CCSD(T)": 13.72}, {"member": "e⁻ + FeOCl → FeO⁺ + Cl + 2 e⁻ (X = Cl)", "note": "The quartet of FeOCl lies too close to its sextet to be sure of its spin.", "ωB97M-V": 12.61, "PBE0-D3(BJ)": 12.62, "r²SCAN-D4": 12.73, "B2GP-PLYP-D3(BJ)": 12.55, "CCSD(T)": 12.65}, {"member": "e⁻ + FeOBr → FeO⁺ + Br + 2 e⁻ (X = Br)", "ωB97M-V": 11.96, "PBE0-D3(BJ)": 12.06, "r²SCAN-D4": 12.18, "B2GP-PLYP-D3(BJ)": 12.0, "CCSD(T)": 12.07}, {"member": "e⁻ + FeO(OH) → FeO⁺ + OH + 2 e⁻ (X = OH, hydroxo)", "note": "The quartet of FeO(OH) lies too close to its sextet to be sure of its spin.", "ωB97M-V": 12.43, "PBE0-D3(BJ)": 12.38, "r²SCAN-D4": 12.49, "B2GP-PLYP-D3(BJ)": 12.31, "CCSD(T)": 12.58}], "agreement": {"margin": 0.05, "all methods": {"on_each_member's_sign": {"agree": 4, "disagree": 0}, "on_each_pair's_order": {"agree": 6, "disagree": 0}}, "PBE0-D3(BJ) against ωB97M-V": {"on_each_member's_sign": {"agree": 4, "disagree": 0}, "on_each_pair's_order": {"agree": 6, "disagree": 0}, "mean_difference": 0.0, "mean_absolute_difference_as_percent_of_the_mean_size": 0.4, "mean_absolute_difference_in_changes_between_members_as_percent_of_their_mean_size": 10.7}, "r²SCAN-D4 against ωB97M-V": {"on_each_member's_sign": {"agree": 4, "disagree": 0}, "on_each_pair's_order": {"agree": 6, "disagree": 0}, "mean_difference": 0.133, "mean_absolute_difference_as_percent_of_the_mean_size": 1.0, "mean_absolute_difference_in_changes_between_members_as_percent_of_their_mean_size": 9.7}, "B2GP-PLYP-D3(BJ) against ωB97M-V": {"on_each_member's_sign": {"agree": 4, "disagree": 0}, "on_each_pair's_order": {"agree": 6, "disagree": 0}, "mean_difference": -0.045, "mean_absolute_difference_as_percent_of_the_mean_size": 0.5, "mean_absolute_difference_in_changes_between_members_as_percent_of_their_mean_size": 9.9}, "CCSD(T) against ωB97M-V": {"on_each_member's_sign": {"agree": 4, "disagree": 0}, "on_each_pair's_order": {"agree": 6, "disagree": 0}, "mean_difference": 0.11, "mean_absolute_difference_as_percent_of_the_mean_size": 0.9, "mean_absolute_difference_in_changes_between_members_as_percent_of_their_mean_size": 7.1}}}, {"quantity": "the threshold at 0 K of dissociative attachment, with the electron on what remains, in eV", "methods_and_checks": ["A threshold is the least energy that an electron has to bring for the parts at rest, with no barrier or resonance calculated, and a negative one means that the step gives out energy. Single points in PySCF, in a triple-zeta basis with diffuse functions (quadruple zeta for CCSD(T)), on ωB97X-D3(BJ) structures, with a shared spin–orbit shift and, unless the value is vertical, zero-point energy. A member may never have been made. Each ion has the lowest form that any start reached. Other isomers weren't searched for, and may lie lower. Thresholds of attachment aren't checked against measurements."], "members": [{"member": "e⁻ + FeOF → FeO⁻ + F (X = F)", "note": "ωB97M-V is 0.42 eV from CCSD(T) for this value, so the main value is unsure. The quartet of FeOF lies too close to its sextet to be sure of its spin. Its own record has more doubts.", "ωB97M-V": 3.33, "PBE0-D3(BJ)": 3.51, "r²SCAN-D4": 3.64, "B2GP-PLYP-D3(BJ)": 3.76, "CCSD(T)": 3.75}, {"member": "e⁻ + FeOCl → FeO⁻ + Cl (X = Cl)", "note": "The quartet of FeOCl lies too close to its sextet to be sure of its spin. In ωB97M-V, FeO⁻ is a mixture of spins (⟨S²⟩ is 4.30, against 3.75 for a pure quartet), and no energy is corrected for that.", "ωB97M-V": 2.37, "PBE0-D3(BJ)": 2.61, "r²SCAN-D4": 2.65, "B2GP-PLYP-D3(BJ)": 2.77, "CCSD(T)": 2.68}, {"member": "e⁻ + FeOBr → FeO⁻ + Br (X = Br)", "note": "ωB97M-V is 0.38 eV from CCSD(T) for this value, so the main value is unsure. In ωB97M-V, FeO⁻ is a mixture of spins (⟨S²⟩ is 4.30, against 3.75 for a pure quartet), and no energy is corrected for that.", "ωB97M-V": 1.72, "PBE0-D3(BJ)": 2.05, "r²SCAN-D4": 2.1, "B2GP-PLYP-D3(BJ)": 2.22, "CCSD(T)": 2.1}, {"member": "e⁻ + FeO(OH) → FeO⁻ + OH (X = OH, hydroxo)", "note": "ωB97M-V is 0.42 eV from CCSD(T) for this value, so the main value is unsure. The quartet of FeO(OH) lies too close to its sextet to be sure of its spin. Its own record has more doubts.", "ωB97M-V": 2.19, "PBE0-D3(BJ)": 2.37, "r²SCAN-D4": 2.41, "B2GP-PLYP-D3(BJ)": 2.53, "CCSD(T)": 2.61}], "agreement": {"margin": 0.05, "all methods": {"on_each_member's_sign": {"agree": 4, "disagree": 0}, "on_each_pair's_order": {"agree": 6, "disagree": 0}}, "PBE0-D3(BJ) against ωB97M-V": {"on_each_member's_sign": {"agree": 4, "disagree": 0}, "on_each_pair's_order": {"agree": 6, "disagree": 0}, "mean_difference": 0.232, "mean_absolute_difference_as_percent_of_the_mean_size": 9.7, "mean_absolute_difference_in_changes_between_members_as_percent_of_their_mean_size": 10.2}, "r²SCAN-D4 against ωB97M-V": {"on_each_member's_sign": {"agree": 4, "disagree": 0}, "on_each_pair's_order": {"agree": 6, "disagree": 0}, "mean_difference": 0.298, "mean_absolute_difference_as_percent_of_the_mean_size": 12.4, "mean_absolute_difference_in_changes_between_members_as_percent_of_their_mean_size": 10.2}, "B2GP-PLYP-D3(BJ) against ωB97M-V": {"on_each_member's_sign": {"agree": 4, "disagree": 0}, "on_each_pair's_order": {"agree": 6, "disagree": 0}, "mean_difference": 0.417, "mean_absolute_difference_as_percent_of_the_mean_size": 17.4, "mean_absolute_difference_in_changes_between_members_as_percent_of_their_mean_size": 10.2}, "CCSD(T) against ωB97M-V": {"on_each_member's_sign": {"agree": 4, "disagree": 0}, "on_each_pair's_order": {"agree": 6, "disagree": 0}, "mean_difference": 0.383, "mean_absolute_difference_as_percent_of_the_mean_size": 15.9, "mean_absolute_difference_in_changes_between_members_as_percent_of_their_mean_size": 7.4}}}]}